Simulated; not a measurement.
{"formula": "Ca2AuGe2Si", "space_group": "Fmmm", "property": "Mössbauer parameters", "of": {"nucleus": "197Au"}, "method": {"name": "r²SCAN", "program": "dft", "known_error": "Those of linear gold(I) were 11 to 38% too small, and those of square-planar gold(III) up to 1.9 mm/s off, most of all where the measured one is near zero."}, "notes": ["Spin–orbit coupling is left out, which can move the gradients at and beside Au. In our tests it moved some heavy elements' by next to nothing, and Bi's in Bi₂Se₃ by over half.", "The line was fitted to shifts from −1.47 to +2.45 mm/s, so one outside that range may be further off."], "values": {"sites": {"Au": {"isomer_shift_mm_per_s": null, "quadrupole_splitting_mm_per_s": 3.23, "Vzz_1e21_V_per_m2": 30.1, "asymmetry": 0.27, "Vzz_axis": "along b"}}}, "structure": {"cell": {"a": 8.373, "b": 8.709, "c": 14.559}, "sites": [["Ca", "8f", 0.25, 0.25, 0.25], ["Ca", "8h", 0, 0.2508, 0], ["Au", "8i", 0, 0, 0.3285], ["Ge", "16n", 0.2549, 0, 0.4166], ["Si", "8i", 0, 0, 0.1649]], "relaxed_in": "r²SCAN", "starting_structure": "a guess, made by putting other elements into a known structure and scaling its cell"}, "ground_state": {"method": "r²SCAN", "program": "dft", "energy_above_hull_meV_per_atom": 5, "magnetic_order": "none"}, "notes_on_the_results": {"notes": ["The parameters are for atoms at rest. Velocities are for the γ ray of 77.3 keV. The splitting has the sign of eQVzz, for the ground level's tabulated quadrupole moment Q of +547 mb (Stone, IAEA, INDC(NDS)-0833, 2021).", "At Au the isomer shift comes out as +3.71 mm/s.", "By Löwdin's projections in the DFT code, Au's d orbitals hold 9.59 electrons, and dxy + dx²−y² − (dxz + dyz)/2 − dz² is −0.09, with z along the axis of Vzz. These counts move charge from anions to cations, so they compare only between sites with like neighbours, and to about 0.03 electron. A positive imbalance makes Vzz more positive, but uneven p orbitals, which aren't counted, often outweigh it.", "The isomer shift is against a source in Pt, from the density at the nucleus by a straight line that is fitted to the measured shifts of 12 sites. It misses those by nearly a fifth of their range, so the shift isn't given as a value."]}, "run_times": {"this_property": ["r²SCAN single point with electric field gradients (12 atoms, 768 k-points): 1.9 min on 4 vCPUs (Intel Xeon).", "r²SCAN single point with electric field gradients on a coarser k-mesh as a check (12 atoms, 360 k-points): 58 s on 4 vCPUs (Intel Xeon).", "r²SCAN single point (12 atoms, 360 k-points): 9 s on 16 vCPUs (AMD EPYC).", "Together these used 14 vCPU-minutes."]}}